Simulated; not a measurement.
{"formula": "Fe2Pd5Pt5", "space_group": "C2/m", "property": "Bader charges", "method": {"name": "r²SCAN, with Bader's analysis of the density", "program": "our DFT code", "known_error": "In our tests on over 100 crystals, our DFT code's and VASP's mean charges of an element differed by 0.01 e in the median, and by about 0.3 e at most, in perchlorates, where our DFT code's match a calculation with all the electrons."}, "notes": ["Sites are numbered by element in the order of the structure's list, and are given only where an element's atoms differ by 0.05 e or more.", "A Bader charge is not an oxidation state: in a salt it's usually smaller, and in an alloy it also counts how the atoms share the space.", "Our own script averages the atoms' charges, and gives any maximum of the density on a bond between two like atoms of a non-metal or metalloid to those atoms.", "Electrons between the atoms, as in an electride, count as an atom's unless the density has a maximum there.", "The values leave out spin–orbit coupling.", "The remaining notes are on the crystal's structure and ground state.", "r²SCAN puts the magnetic metals Cr, Fe and Co too low in energy beside many of their compounds, so one that has been made can seem unstable, most of all where that element is among its competing phases.", "r²SCAN can give a metal moments that are too large, or that the real one lacks, and can choose the wrong order."], "structure": {"cell": {"a": 11.648, "b": 3.869, "c": 8.742, "beta": 116.27}, "sites": [["Fe", "4i", 0.0843, 0, 0.7544], ["Pd", "2a", 0, 0, 0], ["Pd", "4i", 0.1639, 0, 0.4998], ["Pd", "4i", 0.2555, 0, 0.253], ["Pt", "2d", 0, 0.5, 0.5], ["Pt", "4i", 0.3318, 0, 0.999], ["Pt", "4i", 0.4219, 0, 0.7491]], "relaxed_in": "r²SCAN", "starting_structure": "a calculated one from the Alexandria database"}, "values": {"mean_charges_e": {"Fe": 0.98, "Pd": -0.03, "Pt": -0.36}, "charges_of_unlike_sites_e": {"Pt1": -0.42, "Pt2": -0.36, "Pt3": -0.34}, "mean_basin_volumes_Å3": {"Fe": 9.9, "Pd": 14.5, "Pt": 16.9}}, "ground_state": {"method": "r²SCAN", "program": "our DFT code", "energy_above_hull_meV_per_atom": 6, "magnetic_order": "ferromagnetic"}, "run_times": {"this_property": ["Our DFT code, r²SCAN single point with Bader charges (12 atoms, 525 k-points, spin-polarised): 66 s on 16 vCPUs (AMD EPYC)."]}}